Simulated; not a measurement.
{"formula": "NbSn3", "space_group": "Imm2", "property": "electric field gradients and quadrupole couplings", "method": {"name": "r²SCAN", "program": "dft", "known_error": "In our tests on 74 crystals, 83 quadrupole couplings of various elements lay typically 10% from the measured ones, and within 25% four times in five, though small ones can be far off."}, "notes": ["The gradients are for atoms at rest. Vzz is the tensor's principal value of largest size. A coupling is the size of eQVzz/h, for the isotope's tabulated quadrupole moment Q (Stone, IAEA, INDC(NDS)-0833, 2021). A site's number counts its element's sites in the structure's order.", "Spin–orbit coupling is left out, which can move the gradients at and beside Sn. In our tests it moved some heavy elements' by next to nothing, and Bi's in Bi₂Se₃ by over half.", "The remaining notes are on the crystal's structure and ground state.", "r²SCAN puts grey tin, the reference for Sn, about 0.1 eV per atom too far below white tin, the metal (against the real difference in Mehl et al., arXiv:2010.07168). So a metal's formation energy can be about 0.1 eV too high for each Sn atom, as our fit to measured intermetallics also finds, with a wide scatter. That changes its energy above the hull only where elemental Sn is a competing phase."], "caution": "Some of these results are doubtful; see the notes after them.", "structure": {"cell": {"a": 3.177, "b": 8.684, "c": 6.791}, "sites": [["Nb", "2a", 0, 0, 0], ["Sn", "2b", 0, 0.5, 0.1521], ["Sn", "4d", 0, 0.313, 0.7854]], "relaxed_in": "r²SCAN", "starting_structure": "a calculated one from the Alexandria database"}, "values": {"sites": {"Nb": {"Vzz_1e21_V_per_m2": 6.94, "asymmetry": 0.62, "Vzz_axis": "along b", "isotope": "93Nb", "quadrupole_coupling_size_MHz": 53.7, "highest_NQR_line_MHz": 8.66}, "Sn1": {"Vzz_1e21_V_per_m2": -28.8, "asymmetry": 0.66}, "Sn2": {"Vzz_1e21_V_per_m2": -21.8, "asymmetry": 0.64}}}, "ground_state": {"method": "r²SCAN", "program": "dft", "energy_above_hull_meV_per_atom": 129, "magnetic_order": "none"}, "notes_on_the_results": {"notes": ["By Löwdin's projections, Nb's d orbitals hold 4.47 electrons, and dxy + dx²−y² − (dxz + dyz)/2 − dz² is +0.15, with z along the axis of Vzz. These counts move charge from anions to cations, so they compare only between sites with like neighbours, and to about 0.03 electron. A positive imbalance makes Vzz more positive, but uneven p orbitals, which aren't counted, often outweigh it.", "At Sn1 and Sn2, a coarser mesh of k-points may change the gradient by up to a quarter, or by 0.04 × 10²¹ V/m² where it is small.", "The remaining notes are on the crystal's structure and ground state.", "Another structure of this formula, one from Alexandria in space group Cmcm, lies 44 meV per atom below the crystal."]}, "run_times": {"this_property": ["r²SCAN single point with electric field gradients, 2 runs (4 atoms): 23 s (4,320 k-points) and 38 s (11,664 k-points) on 16 vCPUs (Intel Xeon).", "r²SCAN single point (4 atoms, 2,304 k-points): 74 s on 4 vCPUs (Intel Xeon).", "Together these used 21 vCPU-minutes."]}}